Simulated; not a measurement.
{"material": "amorphous SiO₂/largely crystalline HfO₂ with an oxide layer of 75% V and 25% Ti", "family": "dipole layers between amorphous silica and largely crystalline hafnia", "design": {"dopant": "V", "codopant": "Ti", "share": 25}, "added_cations_1e14_per_cm2": {"Ti": 1.81, "V": 5.44}, "method": "Learned potentials made this structure. NEP89 quenched the two films, and PET-MAD relaxed them, and then, with every mass set to 25 u, melted the middle of the stack at 5000 K, held it at 3200 K for 4.5 ps, cooled it to 1400 K in 9 ps and then to 100 K, and relaxed it. r²SCAN at 500 eV (PAW, Γ point, dipole correction) then relaxed it for up to 12 steps, towards 0.12 eV/Å. Atoms tagged 0 stayed where the potentials put them, and those tagged 2 moved as one body. The undoped stacks' and crystalline oxides' values were calculated beforehand in the DFT code, with the same PAW files. A threshold shift is the vacuum step of a blank, which is the same stack with a layer of HfO₂, less this stack's.", "check_against_measurements": "This method missed its check: for six elements, differences between mean shifts were 0.32 V off, where 0.25 was allowed and predicting no change gives 0.44. That supports a large change's direction, and not its size. The other quantities are unchecked. Measured with Ti alone, in other stacks: about +0.25 V for 1 nm of its oxide (Maeng et al., Applied Physics Letters 96, 082905, 2010). No measured shift was compared for V.", "limits": "There is no silicon channel, gate metal or fixed charge, and the layer was put at the interface by hand. The potentials have no explicit long-range electrostatics. PET-MAD's energies favour large dipoles more than r²SCAN's do, so it probably exaggerates differences between layers. The slab's free faces can set its gap. The melt's height is fixed by an assumed volume for each oxide, which the added thickness mostly repeats.", "note": "This is one small glass. Its step scatters from glass to glass by 0.6 to 1.2 V, depending on the layer, so only the mean of many is a prediction. A state's shares are as the DFT code divides it among the atoms, and another division would give other shares.", "zero_of_the_shifts": "The blank only adds HfO₂ to HfO₂, which should shift nothing, yet its vacuum step lies 0.26 ± 0.05 V from that of the stack with no layer, for an unknown cause. So the zero of these shifts is unsure by about that much, and those from the blank were mostly more negative than the measured ones. This layer's mean shift is negative from the blank and positive from the stack with no layer, so the calculation doesn't show which way it moves a threshold.", "threshold_shift_of_all_cells_V": {"mean": -0.222, "standard_error": 0.061, "cells": 125, "mean_from_the_stack_with_no_layer": 0.061}, "r2SCAN": {"vacuum_step_hafnia_less_silica_eV": -1.01, "slab_gap_eV": 2.301, "highest_filled_state_shares": {"Si": 0.0, "O": 0.94, "Hf": 0.05, "V": 0.0, "Ti": 0.0}, "lowest_empty_state_shares": {"Si": 0.01, "O": 0.27, "Hf": 0.01, "V": 0.69, "Ti": 0.02}, "threshold_shift_V": -1.012, "largest_force_left_eV_per_angstrom": 0.22, "dopants": {"Ti": {"effective_coordination_number": 4.41, "oxygen_bond_angstrom": 1.876, "share_of_its_oxygens_on_Si": 0.22, "share_of_its_oxygens_on_Hf": 0.44}, "V": {"effective_coordination_number": 3.9, "oxygen_bond_angstrom": 1.721, "share_of_its_oxygens_on_Si": 0.25, "share_of_its_oxygens_on_Hf": 0.5}}, "Si_O_Si_bridges": 43, "oxygens_on_one_Si": 10, "O_O_bonds": 0}, "structure_from_the_learned_potentials": {"cell_angstrom": [10.5, 10.5, 30.0], "elements": "Si O Si O Si O Si Si O O O Si O Si O O O Si O O O O Si O Si O O O O Si O O O O O O Si Si Si Si Si O O O O O Si O O O O O O O O O Si O O O Si Si O O O Si O Si O O Si Si O O Hf Hf O O Hf O Hf O O O O Hf Hf O Hf O Hf O O Hf O O O O O Hf O Hf O O O O Hf O O O O Hf O O Hf O O Hf Hf O O Hf O Hf Hf O Hf O O O Hf O O O Hf O O O O O O Hf Hf O O V O O O O V O O O O O Ti O O O V O V V O O Ti O O V O", "tags": "010100001111110111111101100110010010111010000111100000100001010011010010121221122121122112221112211121211111221211112211122212121221221222121222111111111111111111111111111", "positions_angstrom": [[3.743, 9.258, 7.436], [2.003, 4.729, 11.895], [0.996, 9.025, 6.595], [3.966, 4.469, 13.657], [5.669, 6.847, 7.603], [3.729, 0.395, 7.65], [1.188, 6.043, 6.276], [9.689, 3.949, 6.044], [6.947, 9.896, 11.857], [1.159, 8.263, 13.51], [7.692, 9.584, 16.663], [8.695, 0.715, 9.363], [1.912, 6.791, 9.987], [1.148, 5.747, 10.977], [6.398, 7.084, 9.028], [4.151, 6.336, 19.141], [4.645, 4.691, 11.037], [8.184, 9.045, 11.196], [0.27, 4.7, 10.096], [9.046, 1.249, 10.837], [8.015, 4.628, 16.633], [8.685, 3.425, 12.001], [3.985, 4.706, 6.397], [9.854, 1.599, 13.449], [2.135, 3.089, 11.922], [5.349, 4.508, 5.471], [6.988, 3.467, 7.305], [6.189, 2.674, 10.905], [0.72, 2.482, 11.45], [10.188, 5.199, 8.71], [9.614, 4.097, 7.671], [9.945, 0.037, 15.552], [8.946, 6.193, 8.994], [3.477, 3.138, 6.635], [0.16, 6.723, 11.816], [4.702, 2.614, 8.717], [5.028, 5.118, 12.619], [3.466, 4.892, 15.146], [4.718, 3.141, 10.317], [4.295, 1.884, 7.333], [7.194, 3.82, 11.549], [2.595, 9.152, 6.287], [4.532, 5.652, 7.647], [8.241, 4.316, 5.339], [0.747, 9.041, 8.206], [3.331, 2.538, 10.953], [0.386, 8.32, 12.074], [7.83, 7.481, 11.074], [9.474, 9.097, 12.203], [8.18, 1.117, 6.3], [0.695, 7.567, 5.928], [9.844, 1.242, 8.31], [0.072, 10.287, 6.107], [0.232, 5.026, 5.458], [1.185, 9.023, 10.825], [2.716, 5.594, 5.872], [6.854, 4.629, 6.153], [5.634, 1.477, 6.52], [7.288, 1.22, 8.711], [6.468, 4.395, 12.869], [9.772, 1.103, 6.659], [9.086, 1.155, 14.805], [5.046, 8.304, 7.1], [3.22, 8.6, 8.83], [7.296, 4.966, 10.424], [7.614, 6.43, 9.869], [6.85, 6.189, 6.663], [1.725, 8.349, 9.427], [0.929, 5.877, 7.887], [10.278, 2.436, 5.86], [9.724, 2.188, 11.952], [7.044, 1.832, 7.215], [2.113, 5.889, 14.986], [3.07, 3.066, 22.648], [2.767, 2.857, 20.593], [1.821, 6.558, 24.235], [5.924, 4.813, 24.659], [3.308, 3.556, 16.006], [3.375, 10.203, 20.38], [0.674, 4.809, 24.661], [1.821, 3.06, 24.235], [4.254, 1.377, 21.036], [8.319, 3.06, 22.649], [9.395, 4.753, 21.055], [1.2, 6.272, 19.695], [9.733, 8.308, 23.131], [7.071, 3.061, 24.235], [8.517, 9.62, 9.702], [8.292, 2.801, 20.596], [0.677, 8.309, 24.655], [4.483, 8.312, 23.13], [5.598, 10.062, 22.845], [4.422, 8.385, 20.999], [5.412, 7.985, 19.057], [6.592, 6.355, 18.519], [0.676, 1.311, 24.658], [8.318, 6.564, 22.648], [9.598, 1.15, 20.98], [5.183, 6.65, 13.149], [2.892, 9.58, 17.155], [3.117, 4.814, 24.607], [8.009, 6.2, 20.482], [0.347, 6.557, 22.845], [2.384, 2.501, 13.428], [9.54, 8.619, 21.048], [1.054, 3.635, 20.004], [7.798, 9.958, 20.543], [5.831, 9.127, 14.218], [0.349, 3.061, 22.845], [3.068, 10.06, 22.647], [6.16, 9.95, 19.097], [9.734, 4.809, 23.132], [6.94, 7.004, 15.672], [9.088, 9.923, 18.942], [0.296, 10.05, 20.197], [1.788, 8.786, 20.786], [8.368, 1.314, 24.606], [1.82, 10.059, 24.232], [9.83, 9.311, 17.109], [1.039, 9.872, 18.22], [1.786, 0.963, 20.487], [9.734, 1.311, 23.131], [5.926, 1.311, 24.66], [7.07, 6.562, 24.234], [5.217, 4.639, 19.233], [3.118, 8.311, 24.605], [2.772, 7.033, 20.522], [3.118, 1.313, 24.6], [5.132, 8.861, 17.099], [8.365, 4.812, 24.603], [4.483, 4.812, 23.132], [9.109, 6.003, 18.862], [8.369, 8.311, 24.607], [8.318, 10.062, 22.65], [4.212, 2.23, 17.168], [5.597, 3.061, 22.846], [3.068, 6.561, 22.648], [5.926, 8.314, 24.658], [3.558, 0.62, 18.319], [0.345, 10.06, 22.845], [3.722, 3.265, 18.85], [4.486, 1.311, 23.129], [7.072, 10.061, 24.236], [5.597, 6.563, 22.844], [3.016, 0.712, 15.733], [1.945, 7.631, 14.925], [4.547, 5.899, 15.804], [6.862, 4.49, 20.42], [4.059, 4.613, 20.991], [5.55, 0.922, 16.296], [3.185, 1.036, 13.985], [2.527, 10.382, 13.157], [3.358, 8.621, 18.859], [3.465, 8.288, 15.143], [8.901, 3.221, 18.664], [8.728, 2.363, 15.823], [5.409, 7.281, 14.925], [7.624, 0.645, 14.215], [9.356, 7.465, 16.749], [5.953, 3.366, 17.67], [6.35, 10.28, 17.295], [0.644, 4.73, 17.624], [0.212, 4.946, 19.124], [6.294, 10.451, 13.402], [7.048, 1.341, 20.688], [7.427, 1.344, 17.819], [8.003, 6.306, 17.117], [6.995, 8.023, 20.478], [1.262, 8.396, 16.281], [7.876, 2.897, 17.312], [4.918, 1.033, 13.407]]}, "structure_after_r2SCAN": {"cell_angstrom": [10.5, 10.5, 30.0], "elements": "Si O Si O Si O Si Si O O O Si O Si O O O Si O O O O Si O Si O O O O Si O O O O O O Si Si Si Si Si O O O O O Si O O O O O O O O O Si O O O Si Si O O O Si O Si O O Si Si O O Hf Hf O O Hf O Hf O O O O Hf Hf O Hf O Hf O O Hf O O O O O Hf O Hf O O O O Hf O O O O Hf O O Hf O O Hf Hf O O Hf O Hf Hf O Hf O O O Hf O O O Hf O O O O O O Hf Hf O O V O O O O V O O O O O Ti O O O V O V V O O Ti O O V O", "tags": "010100001111110111111101100110010010111010000111100000100001010011010010121221122121122112221112211121211111221211112211122212121221221222121222111111111111111111111111111", "positions_angstrom": [[3.743, 9.258, 7.436], [2.002, 4.747, 11.872], [0.996, 9.025, 6.595], [4.056, 4.357, 13.549], [5.669, 6.847, 7.603], [3.729, 0.395, 7.65], [1.188, 6.043, 6.276], [9.689, 3.949, 6.044], [6.876, 9.843, 11.681], [1.178, 8.246, 13.42], [7.757, 9.594, 16.191], [8.691, 0.676, 9.339], [1.916, 6.8, 9.979], [1.138, 5.762, 10.962], [6.398, 7.084, 9.028], [4.05, 6.084, 18.805], [4.65, 4.726, 10.956], [8.159, 8.997, 11.12], [0.274, 4.704, 10.087], [9.042, 1.191, 10.812], [7.928, 4.248, 16.316], [8.67, 3.386, 11.956], [3.985, 4.706, 6.397], [9.931, 1.56, 13.35], [2.109, 3.107, 11.843], [5.349, 4.508, 5.471], [6.988, 3.467, 7.305], [6.153, 2.67, 10.944], [0.704, 2.508, 11.335], [10.188, 5.199, 8.71], [9.614, 4.097, 7.671], [10.041, -0.327, 15.153], [8.946, 6.193, 8.994], [3.477, 3.138, 6.635], [0.118, 6.726, 11.766], [4.702, 2.614, 8.717], [5.029, 5.173, 12.54], [3.505, 4.793, 15.015], [4.716, 3.164, 10.301], [4.295, 1.884, 7.333], [7.194, 3.826, 11.504], [2.595, 9.152, 6.287], [4.532, 5.652, 7.647], [8.241, 4.316, 5.339], [0.747, 9.041, 8.206], [3.313, 2.569, 10.891], [0.345, 8.321, 12.029], [7.821, 7.424, 11.064], [9.427, 9.09, 12.153], [8.18, 1.117, 6.3], [0.695, 7.567, 5.928], [9.844, 1.242, 8.31], [0.072, 10.287, 6.107], [0.232, 5.026, 5.458], [1.146, 9.03, 10.791], [2.716, 5.594, 5.872], [6.854, 4.629, 6.153], [5.634, 1.477, 6.52], [7.288, 1.22, 8.711], [6.523, 4.559, 12.767], [9.772, 1.103, 6.659], [9.161, 0.885, 14.597], [5.046, 8.304, 7.1], [3.22, 8.6, 8.83], [7.3, 4.89, 10.297], [7.605, 6.391, 9.848], [6.85, 6.189, 6.663], [1.723, 8.354, 9.422], [0.929, 5.877, 7.887], [10.278, 2.436, 5.86], [9.731, 2.17, 11.879], [7.044, 1.832, 7.215], [2.141, 5.757, 14.785], [2.95, 2.739, 22.334], [2.646, 2.498, 20.284], [1.701, 6.231, 23.921], [5.804, 4.485, 24.344], [3.303, 3.442, 15.839], [3.298, 9.874, 20.036], [0.554, 4.482, 24.347], [1.701, 2.733, 23.92], [4.142, 1.061, 20.721], [8.199, 2.732, 22.335], [9.296, 4.426, 20.747], [1.136, 5.852, 19.413], [9.613, 7.981, 22.816], [6.951, 2.733, 23.921], [8.526, 9.57, 9.63], [8.14, 2.473, 20.31], [0.556, 7.982, 24.341], [4.363, 7.985, 22.816], [5.478, 9.735, 22.531], [4.278, 8.057, 20.649], [5.352, 7.685, 18.658], [6.523, 5.982, 18.207], [0.556, 0.984, 24.344], [8.198, 6.236, 22.334], [9.463, 0.824, 20.671], [5.015, 6.686, 13.119], [2.579, 9.542, 16.88], [2.997, 4.487, 24.293], [7.932, 5.888, 20.173], [0.227, 6.23, 22.531], [2.351, 2.481, 13.325], [9.427, 8.273, 20.738], [0.914, 3.211, 19.662], [7.658, 9.64, 20.251], [5.871, 9.051, 14.053], [0.229, 2.734, 22.53], [2.947, 9.732, 22.333], [6.0, 9.674, 18.802], [9.614, 4.481, 22.818], [7.016, 6.618, 15.293], [8.932, 9.599, 18.655], [0.178, 9.728, 19.917], [1.714, 8.423, 20.305], [8.248, 0.987, 24.292], [1.7, 9.732, 23.918], [9.673, 9.06, 16.798], [0.846, 9.74, 17.914], [1.677, 0.613, 20.23], [9.614, 0.984, 22.817], [5.805, 0.983, 24.346], [6.949, 6.234, 23.92], [5.115, 4.378, 18.956], [2.998, 7.983, 24.291], [2.703, 6.62, 20.247], [2.998, 0.985, 24.286], [5.578, 8.345, 16.72], [8.245, 4.484, 24.289], [4.363, 4.485, 22.817], [9.024, 5.644, 18.553], [8.249, 7.984, 24.293], [8.198, 9.735, 22.335], [4.132, 2.023, 16.931], [5.477, 2.734, 22.532], [2.948, 6.234, 22.334], [5.806, 7.986, 24.343], [3.353, 0.488, 18.07], [0.225, 9.732, 22.531], [3.616, 3.041, 18.592], [4.366, 0.983, 22.815], [6.952, 9.734, 23.922], [5.477, 6.236, 22.529], [2.894, 0.653, 15.498], [1.927, 7.485, 14.789], [4.523, 5.821, 15.737], [6.757, 4.183, 20.145], [3.903, 4.388, 20.69], [5.403, 0.565, 16.104], [3.135, 0.98, 13.774], [2.479, 10.362, 12.893], [3.411, 8.504, 18.32], [3.358, 8.3, 15.136], [8.855, 2.959, 18.413], [8.858, 1.931, 15.799], [5.446, 7.234, 14.936], [7.656, 0.597, 13.954], [9.18, 7.217, 16.561], [5.866, 3.096, 17.414], [6.394, 10.059, 17.033], [0.53, 4.367, 17.3], [0.118, 4.556, 18.814], [6.267, 10.392, 13.239], [6.913, 1.012, 20.442], [7.276, 1.091, 17.671], [7.918, 5.959, 16.847], [6.887, 7.695, 20.121], [1.084, 8.043, 16.122], [7.848, 2.622, 17.072], [4.89, 0.974, 13.267]]}, "run_times": ["melt and quench of 2 cells with the learned potential PET-MAD, 64 runs (171 atoms): 2,806 to 5,474 s each on 4 vCPUs (AMD EPYC, Intel Xeon).", "r²SCAN relaxation, 127 runs (171 atoms): 115 to 875 s each on 16 vCPUs (AMD EPYC, Intel Xeon).", "HSE06 single point, 4 runs (171 atoms): 516 to 1,240 s each on 16 vCPUs (AMD EPYC, Intel Xeon)."]}